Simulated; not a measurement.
{"formula": "Cs2WBrF6", "space_group": "C2/m", "property": "band gap", "method": {"name": "HSE06, without phonons or spin–orbit coupling", "program": "dft", "known_error": "In our one test on a magnet of a 4d or 5d metal HSE06's gap was about 2 eV wider than the measured one, and in 44 magnetic insulators of 3d metals it missed by 0.7 eV on average."}, "notes": ["The least direct gap is taken within one spin.", "Spin–orbit coupling, which is left out, may change this gap.", "An atomic sphere holds only a third to three quarters of a 4d or 5d ion's spin.", "Coordinates of k are in the reciprocal axes of the conventional cell.", "The remaining notes are on the crystal's structure and ground state.", "The gap in r²SCAN+U may be too narrow, but a U on Mo or W can also open a gap in a crystal that is really a metal.", "The magnetic orders were compared without spin–orbit coupling, which is strong on W, and can change which is lowest.", "r²SCAN+U can choose the wrong magnetic order, or give one to a crystal that really has none.", "A U can give moments to a compound with one d electron that really has none, as it does the metal SrVO₃, and VO₂, whose ions really pair."], "caution": "The crystal's structure or ground state is in some doubt; see the notes after the results.", "structure": {"cell": {"a": 10.917, "b": 5.658, "c": 8.205, "beta": 112.33}, "sites": [["Cs", "4i", 0.2245, 0, 0.6851], ["W", "2a", 0, 0, 0], ["Br", "2d", 0, 0.5, 0.5], ["F", "4i", 0.1115, 0, 0.248], ["F", "8j", 0.1108, 0.2287, 0.9591]], "relaxed_in": "r²SCAN+U (U = 3 eV on W)", "starting_structure": "a calculated one from the Alexandria database"}, "values": {"band_gap_eV": 2.1, "gap_type": "indirect, but nearly direct", "valence_top_at": "zone-boundary point k = (1, 0, −0.5)", "conduction_bottom_at": "zone-boundary point k = (1, 0, 0)", "least_direct_gap_eV": 2.12, "least_direct_gap_at": "zone-boundary point k = (1, 0, 0)", "band_gap_with_spin_orbit_eV": null, "sizes_of_the_largest_moments_within_atomic_spheres_μB": {"W": 0.44}}, "ground_state": {"method": "r²SCAN+U", "program": "dft", "energy_above_hull_meV_per_atom": 25, "band_gap_eV": 2.0, "band_gap_with_spin_orbit_eV": 1.93, "magnetic_order": "ferromagnetic", "kind_of_order_is_decided_in_this_method": false}, "notes_on_the_results": {"notes": ["Both edges belong to the majority spin.", "HSE06 with spin–orbit coupling isn't set up here for magnets. The change that the coupling makes in r²SCAN+U would leave a gap of 2.03 eV, but what it does to this partly filled shell there needn't hold in HSE06.", "The remaining notes are on the crystal's structure and ground state.", "The crystal's relaxation began in space group P-1 with 10 atoms in the primitive cell, and ended within 0.03 Å of the higher symmetry of space group C2/m.", "The magnetic order is undecided, since the lowest states are too close to rank with confidence."]}, "run_times": {"this_property": ["HSE06 single point with band energies, 2 runs (10 atoms, 48 k-points, bands at 7 k-points, spin-polarised): 40 to 68 s each on 16 vCPUs (Intel Xeon).", "PBEsol+U single point, 2 runs (10 atoms, 12 k-points, spin-polarised): 8 to 10 s each on 4 vCPUs (Intel Xeon).", "PBEsol+U search for the lowest filling of the orbitals (10 atoms, 12 k-points, spin-polarised, light settings): 59 s on 4 vCPUs (Intel Xeon).", "Together these used 34 vCPU-minutes."]}}